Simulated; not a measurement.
{"formula": "Y2NiFeO6", "space_group": "P2_1/c", "property": "magnetic ground state among collinear orders", "method": {"name": "r²SCAN+U (U = 2.4 eV on Ni and 2.5 eV on Fe)", "program": "dft", "known_error": "On oxides and halides with a U in our tests, it told rightly whether a magnet has a net moment or is an antiferromagnet in 158 of 184, missed measured ordered moments by 0.3 μB on average, and gave an order to 10 of 11 that really have none. Its competing phases and elements may have used any of our builds. Put on one zero, their energies agreed within 0.13 meV per atom in nine of ten, but about one magnetic run in fifty ended in another state."}, "notes": ["The moments are spins alone, and a site's is that within a sphere whose radius is about 0.4 of its atom's shortest bond.", "A label such as O1 counts that element's sites, in the structure's order.", "The polarisation is averaged over about 0.1 eV."], "caution": "Some of these results are doubtful; see the notes after them.", "structure": {"cell": {"a": 5.231, "b": 5.605, "c": 9.116, "beta": 124.65}, "sites": [["Y", "4e", 0.23, 0.075, 0.7498], ["Ni", "2a", 0, 0, 0], ["Fe", "2d", 0.5, 0, 0.5], ["O", "4e", 0.1447, 0.1886, 0.4472], ["O", "4e", 0.2534, 0.6961, 0.4447], ["O", "4e", 0.3589, 0.0338, 0.252]], "relaxed_in": "r²SCAN+U (U = 2.4 eV on Ni and 2.5 eV on Fe)", "starting_structure": "a calculated one from the Alexandria database"}, "values": {"magnetic_order": "ferromagnetic", "kind_of_order_is_decided_in_this_method": true, "net_moment_μB_per_formula_unit": 6.0, "magnetisation_T": 0.64, "site_moments_μB": {"Ni": 1.47, "Fe": 3.72, "O1": 0.07, "O2": 0.06, "O3": 0.06}, "spin_polarisation_at_fermi_level_percent": 100, "whole_band_gap_of_the_insulating_spin_eV": 2.71, "list_of_orders": [{"order": "parallel spins", "energy_meV_per_magnetic_atom": 0}, {"order": "spins opposed in none of the Fe–Ni pairs at 3.75 Å, 1/4 at 3.83 Å and half of the Ni–Ni pairs at 5.61 Å", "energy_meV_per_magnetic_atom": 10.0}, {"order": "spins opposed in half of the Fe–Ni pairs at 3.75 Å, none at 3.83 Å and none of the Ni–Ni pairs at 5.61 Å", "energy_meV_per_magnetic_atom": 22}, {"order": "Fe opposed to Ni (spins opposed in all of the Fe–Ni pairs at 3.75 Å, all at 3.83 Å and none of the Ni–Ni pairs at 5.61 Å)", "energy_meV_per_magnetic_atom": 164}]}, "ground_state": {"method": "r²SCAN+U", "program": "dft", "energy_above_hull_meV_per_atom": 12}, "notes_on_the_results": {"notes": ["By their coarse meshes of k-points, the list's energies can be several meV off.", "The pairs that O bridges at over 140° are Fe–O–Ni at 3.75 Å (145°) and 3.83 Å (145 to 146°).", "This is the lowest state found from 20 collinear starts. The list's distances and energies, per Ni or Fe atom, are from rougher runs with fewer k-points, on the structure relaxed from parallel spins. With the two compared states relaxed and with the full k-points, the best other state (spins opposed in none of the Fe–Ni pairs at 3.75 Å, half at 3.83 Å and all of Ni–Ni at 5.61 Å) lies 4.2 meV per Ni or Fe atom higher. The list leaves out further states, from +24 up.", "The best other state, which lay at +24 meV per Ni or Fe atom in the rougher runs, has relaxed into a structure that differs from the ground state's by a strain of up to 2.0% and shifts of up to 0.07 Å. A start with parallel spins that is relaxed from there reaches no clearly lower form.", "The electrons with a U may settle in several states, and this is the lowest that a search found in this cell.", "It is a half-metal, with its gap in the minority spin.", "The crystal comes out as a metal with its U, which suits insulators: a U favours moments, and an order of charges or orbitals that would open a gap can be missed."]}}